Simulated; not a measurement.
{"formula": "Pd13S2", "space_group": "P-1", "property": "relaxed structure and formation energy", "method": {"name": "r²SCAN", "program": "dft", "known_error": "On alloys and other crystals with few anions or none in our tests, it missed measured formation enthalpies by 0.05 eV per atom and volumes by 1.5% on average. Its competing phases and elements may have used one too. Put on one zero, their energies agreed within 0.13 meV per atom in nine of ten, but about one magnetic run in fifty ended in another state."}, "notes": ["A learned potential took the relaxation's first steps, and DFT finished it. No distortion of lower symmetry was looked for, except any that an order of spins or orbitals brings, so the crystal may be unstable against one.", "The hull is built from a list of measured and predicted phases of these elements, in the same method. Most of those were relaxed by a learned potential and then loosely by DFT, which in a few left the potential's cell as it was.", "In our tests the cohesive energies of 22 transition metals missed by 0.4 eV per atom on average, and a compound carries its elements' errors in proportion.", "The states at the Fermi level are averaged over about 0.1 eV.", "A label such as Pd1 counts that element's sites, in the structure's order.", "Our list of phases has no other structure of this formula, so none was compared."], "structure": {"cell": {"a": 4.964, "b": 6.594, "c": 7.755, "alpha": 66.51, "beta": 88.28, "gamma": 82.43}, "sites": [["Pd", "1a", 0, 0, 0], ["Pd", "2i", 0.0502, 0.5313, 0.3031], ["Pd", "2i", 0.2086, 0.0536, 0.6086], ["Pd", "2i", 0.2362, 0.6089, 0.9307], ["Pd", "2i", 0.289, 0.1876, 0.2134], ["Pd", "2i", 0.4142, 0.6609, 0.5738], ["Pd", "2i", 0.4549, 0.2328, 0.8596], ["S", "2i", 0.1946, 0.8386, 0.3024]], "relaxed_in": "r²SCAN", "before_relaxation": {"source": "a calculated one from the Alexandria database", "space_group": "P-1", "cell": {"a": 5.017, "b": 6.648, "c": 7.78, "alpha": 66.79, "beta": 88.35, "gamma": 82.45}, "sites": [["Pd", "1a", 0, 0, 0], ["Pd", "2i", 0.0475, 0.5316, 0.3039], ["Pd", "2i", 0.211, 0.0502, 0.6095], ["Pd", "2i", 0.237, 0.6086, 0.9317], ["Pd", "2i", 0.2871, 0.188, 0.212], ["Pd", "2i", 0.4186, 0.6586, 0.5754], ["Pd", "2i", 0.4553, 0.2303, 0.8583], ["S", "2i", 0.1931, 0.8381, 0.305]]}}, "values": {"formation_energy_eV_per_atom": -0.104, "energy_above_hull_meV_per_atom": 41, "cohesive_energy_eV_per_atom": 4.05, "band_gap_eV": 0.0, "states_at_fermi_level_per_eV_per_atom": 0.57, "unenhanced_sommerfeld_coefficient_mJ_per_K2_per_mol_of_atoms": 1.35, "density_g_per_cm3": 10.42, "volume_Å3_per_atom": 15.38, "magnetic_order": "none", "dimensions_of_bonding": 3, "is_polar": false, "nearest_neighbours_Å": {"Pd–S": 2.2, "Pd–Pd": 2.74}, "neighbours": {"Pd1": "2 S at 2.33 Å (180° apart) and 12 Pd at 2.84 to 3.08 Å", "Pd2": "1 S at 2.23 Å and 12 Pd at 2.74 to 3.24 Å", "Pd3": "1 S at 2.22 Å and 11 Pd at 2.77 to 3.18 Å", "Pd4": "12 Pd at 2.75 to 2.99 Å [cuboctahedron]", "Pd5": "1 S at 2.23 Å and 9 Pd at 2.74 to 2.93 Å", "Pd6": "1 S at 2.20 Å and 8 Pd at 2.74 to 2.82 Å", "Pd7": "1 S at 2.23 Å and 10 Pd at 2.75 to 3.05 Å", "S": "6 Pd at 2.20 to 2.33 Å [SPd₆ octahedron, angles 80 to 103°]"}, "lowest_mixture_of_other_formulas": [{"formula": "Pd4S", "space_group": "P-42_1c", "share_of_atoms": 0.667, "formation_energy_eV_per_atom": -0.218, "structure_is_from": "the Materials Project"}, {"formula": "Pd", "share_of_atoms": 0.333}], "energy_above_that_mixture_meV_per_atom": 41}, "notes_on_the_results": {"notes": ["The formation energy is relative to fcc Pd (ferromagnetic in r²SCAN, unlike the real metal; the moments lower it by about 10 meV per atom) and orthorhombic S₈.", "The relaxed crystal is itself among the listed phases, one from Alexandria.", "No lower state came from starting with parallel or opposed spins."]}, "run_times": {"relaxation_and_ground_state": ["The learned potential PET-MAD, first guess at the structure, which DFT may not use (15 atoms): 22 s on 4 vCPUs (AMD EPYC).", "r²SCAN single point, 13 runs: from 10 s (15 atoms, 160 k-points, light settings) to 54 s (30 atoms, 80 k-points, spin-polarised, light settings) on 16 vCPUs (AMD EPYC), summing to 6.5 min.", "r²SCAN relaxation (15 atoms, 180 k-points, 7 steps): 41 s on 16 vCPUs (AMD EPYC).", "r²SCAN single point with band energies (15 atoms, 225 k-points, bands at 553 k-points): 51 s on 16 vCPUs (AMD EPYC).", "Together these used 2.2 vCPU-hours."]}}